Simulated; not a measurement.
{"formula": "C2H8FN4O4P", "space_group": "Cc", "property": "spin–orbit splittings at the band edges", "method": {"name": "r²SCAN with spin–orbit coupling", "program": "dft", "known_error": "In our tests on 11 semiconductors with no atom heavier than tellurium, r²SCAN's split-off energies were typically 5% under the measured ones (in Carrier and Wei, arXiv:cond-mat/0403409), while its gaps are usually too narrow, and its spin splittings have had only one test against measurement (Sakano et al., arXiv:1205.3005)."}, "notes": ["The bands, and so the gap, were made self-consistent with spin–orbit coupling, with no atom moved.", "Coordinates of k are in the reciprocal axes of the conventional cell.", "The remaining notes are on the crystal's structure and ground state.", "In a crystal of molecules, the gap in r²SCAN+rVV10 was typically 35 to 45% narrower than by G₀W₀ in our tests."], "structure": {"cell": {"a": 6.613, "b": 6.873, "c": 15.963, "beta": 98.7}, "sites": [["C", "4a", 0, 0.0337, 0], ["C", "4a", 0.2485, 0.4425, 0.0896], ["H", "4a", 0.068, 0.0844, 0.6174], ["H", "4a", 0.0854, 0.3317, 0.1736], ["H", "4a", 0.2443, 0.0647, 0.9372], ["H", "4a", 0.2128, 0.4055, 0.446], ["H", "4a", 0.3068, 0.0113, 0.5401], ["H", "4a", 0.3514, 0.2934, 0.2007], ["H", "4a", 0.4092, 0.3526, 0.3842], ["H", "4a", 0.4786, 0.043, 0.3213], ["P", "4a", 0.289, 0.2106, 0.7728], ["O", "4a", 0.0919, 0.2797, 0.7979], ["O", "4a", 0.1003, 0.4943, 0.5407], ["O", "4a", 0.2916, 0.1417, 0.6845], ["O", "4a", 0.3898, 0.0625, 0.8417], ["N", "4a", 0.1963, 0.0342, 0.9931], ["N", "4a", 0.2302, 0.3457, 0.1605], ["N", "4a", 0.3616, 0.4031, 0.4375], ["N", "4a", 0.4479, 0.4656, 0.0736], ["F", "4a", 0.4479, 0.3832, 0.7876]], "relaxed_in": "r²SCAN+rVV10", "starting_structure": "a measured one from the Crystallography Open Database"}, "values": {"r²SCAN_gap_without_the_coupling_eV": 5.57, "r²SCAN_gap_with_the_coupling_eV": 5.57, "valence_top_at": "zone-boundary point k = (0.5, 0.5, 0)", "conduction_bottom_at": "zone-boundary point k = (0.5, 0.5, 0)", "valence_spin_splitting_meV": 0, "valence_spin_splitting_coefficient_α_eV_Å": "under 0.05", "conduction_spin_splitting_meV": 0, "conduction_spin_splitting_coefficient_α_eV_Å": "under 0.05"}, "ground_state": {"method": "r²SCAN+rVV10", "program": "dft", "energy_above_hull_meV_per_atom": 28, "magnetic_order": "none"}, "notes_on_the_results": {"notes": ["Without the coupling, neither edge is a threefold level that lies clear of the other bands, so no split-off energy is given.", "Spins at the valence edge: the band's two branches lie within 1 meV of each other. Near the zone-boundary point k = (0.5, 0.5, 0) they have no splitting that is linear in k, or one with a coefficient under 0.05 eV Å.", "Spins at the conduction edge: the band's two branches lie within 1 meV of each other. Near the zone-boundary point k = (0.5, 0.5, 0) they have no splitting that is linear in k, or one with a coefficient under 0.05 eV Å."]}, "run_times": {"this_property": ["r²SCAN single point (40 atoms, 32 k-points): 19 s on 4 vCPUs (Intel Xeon 6975P-C).", "r²SCAN single point (40 atoms, 120 k-points): 16 s on 16 vCPUs (AMD EPYC).", "r²SCAN single point with band energies, 2 runs (40 atoms, 32 k-points): 17 s (bands at 74 k-points) and 18 s (bands at 59 k-points) on 16 vCPUs (AMD EPYC).", "r²SCAN+SOC single point with band energies (40 atoms, 32 k-points, with a search for the band edges over many further k-points): 70 s on 16 vCPUs (AMD EPYC).", "Together these used 34 vCPU-minutes."]}}